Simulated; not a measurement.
{"formula": "La3Ga2Ge2", "space_group": "C2/m", "property": "electric field gradients and quadrupole couplings", "method": {"name": "r²SCAN", "program": "dft", "known_error": "In our tests on 74 crystals, 83 quadrupole couplings of various elements lay typically 10% from the measured ones, and within 25% four times in five, though small ones can be far off."}, "notes": ["The gradients are for atoms at rest. Vzz is the tensor's principal value of largest size. A coupling is the size of eQVzz/h, for the isotope's tabulated quadrupole moment Q (Stone, IAEA, INDC(NDS)-0833, 2021). A site's number counts its element's sites in the structure's order."], "caution": "Some of these results are doubtful; see the notes after them.", "values": {"sites": {"La1": {"Vzz_1e21_V_per_m2": -2.63, "asymmetry": 0.78, "isotope": "139La", "quadrupole_coupling_size_MHz": 13.1, "highest_NQR_line_MHz": 2.63}, "La2": {"Vzz_1e21_V_per_m2": 15.7, "asymmetry": 0.05, "isotope": "139La", "quadrupole_coupling_size_MHz": 78.3, "highest_NQR_line_MHz": 16.8}, "Ga": {"Vzz_1e21_V_per_m2": -1.37, "asymmetry": 0.36, "Vzz_axis": "at 53° to its shortest bond (to Ge)", "isotope": "69Ga", "quadrupole_coupling_size_MHz": 5.65, "highest_NQR_line_MHz": 2.89}, "Ge": {"Vzz_1e21_V_per_m2": 3.43, "asymmetry": 0.99, "isotope": "73Ge", "quadrupole_coupling_size_MHz": 16.3, "highest_NQR_line_MHz": 2.48}}}, "structure": {"cell": {"a": 11.313, "b": 4.322, "c": 8.443, "beta": 118.34}, "sites": [["La", "2a", 0, 0, 0], ["La", "4i", 0.1598, 0, 0.6217], ["Ga", "4i", 0.305, 0, 0.0723], ["Ge", "4i", 0.4566, 0, 0.6938]], "relaxed_in": "r²SCAN", "starting_structure": "a calculated one from the Alexandria database"}, "ground_state": {"method": "r²SCAN", "program": "dft", "energy_above_hull_meV_per_atom": 29, "magnetic_order": "none"}, "notes_on_the_results": {"notes": ["By Löwdin's projections, Ga's p orbital along the axis of Vzz holds 0.82 electrons, and the two across it 0.76 each on average. These counts move charge from anions to cations, so they compare only between sites with like neighbours, and to about 0.03 electron. In our tests an imbalance of under 0.2 electron followed the gradient poorly.", "At La1, La2 and Ge, a coarser mesh of k-points may change the gradient by up to a quarter, or by 0.04 × 10²¹ V/m² where it is small.", "Where the asymmetry is near 1, Vzz's sign and axis say little."]}, "run_times": {"this_property": ["r²SCAN single point with electric field gradients, 2 runs (7 atoms): 21 s (960 k-points) and 33 s (2,304 k-points) on 16 vCPUs (AMD EPYC).", "r²SCAN single point (7 atoms, 525 k-points): 14 s on 16 vCPUs (AMD EPYC).", "Together these used 18 vCPU-minutes."]}}